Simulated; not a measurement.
{"formula": "RuPdGa2", "space_group": "P4/mmm", "property": "orbital make-up of the electronic states", "method": {"name": "r²SCAN, with Löwdin's projections of the states", "program": "our DFT code", "known_error": "In our tests on 61 crystals, our DFT code and VASP agreed within 0.05 eV on a centre and 1 point on a share nine times in ten, but another choice of orbitals often changes a share by 10 to 60% of itself, and typically moves a centre by 0.1 eV, or by 0.3 for an early metal's d and 0.7 for a metal's p."}, "notes": ["Our DFT code projects the states on free atoms' orbitals, made orthogonal by Löwdin's method, and our own script averages over energy, so counts and shares are approximate.", "A shell's centre is the mean energy of the middle 80% of its filled states, over all its element's atoms, and its marks are the means around their 10% and 90% points. Its count includes its share of the bonds, so a formally empty shell has one too.", "Energies are from the Fermi level, and states are counted down to −12 eV, or −17 for Ga 4s and Ga 4p. A shell may have gaps between its marks, so its centre is a mean and needn't be a level. Weight in a distant band can pull a mark far out, and the centre too.", "Densities of states are of both spins, and are converged to about 5%, except beside narrow peaks and in dips. Those at the Fermi level are averaged over about 0.1 eV, so beside a steep edge they take in its tail.", "The rest of the states lies in shells that aren't named, such as most elements' outer s, or in no orbital, as between the atoms. Most metals' empty p shells aren't projected on, so their neighbours' counts and shares take in part of that weight."], "caution": "The crystal's structure or ground state is in some doubt; see the notes after the results.", "values": {"filled_shells": {"Ru 4d": {"electrons_per_atom": 7.5, "centre_eV": -2.64, "lower_mark_eV": -5.6, "upper_mark_eV": -1.1}, "Pd 4d": {"electrons_per_atom": 9.3, "centre_eV": -4.22, "lower_mark_eV": -6.3, "upper_mark_eV": -2.3}, "Ga 4s": {"electrons_per_atom": 1.0, "centre_eV": -8.07, "lower_mark_eV": -10.3, "upper_mark_eV": -3.7}, "Ga 4p": {"electrons_per_atom": 2.0, "centre_eV": -4.74, "lower_mark_eV": -8.8, "upper_mark_eV": -1.7}}, "states_at_the_fermi_level_per_eV_per_atom": 0.33, "mean_states_per_eV_per_atom_in_ranges_from_the_fermi_level": {"−1.5 to 0 eV": 0.38, "−0.3 to 0 eV": 0.24, "0 to 0.3 eV": 0.4, "0 to 1.5 eV": 0.45}, "shares_at_the_fermi_level_percent": {"Ru 4d": 42, "Ga 4p": 25, "Pd 4d": 17, "Ga 4s": 9, "the rest": 6}, "states_at_the_fermi_level_per_eV_per_atom_of_its_element": {"Ru 4d": 0.56, "Pd 4d": 0.23, "Ga 4s": 0.057, "Ga 4p": 0.17}}, "structure": {"cell": {"a": 4.243, "c": 3.081}, "sites": [["Ru", "1a", 0, 0, 0], ["Pd", "1c", 0.5, 0.5, 0], ["Ga", "2e", 0, 0.5, 0.5]], "relaxed_in": "r²SCAN", "starting_structure": "a calculated one from the Alexandria database"}, "ground_state": {"method": "r²SCAN", "program": "our DFT code", "energy_above_hull_meV_per_atom": 27, "magnetic_order": "none"}, "notes_on_the_results": {"notes": ["Within 1.5 eV of the Fermi level the density of states, per eV and atom and averaged over about 0.1 eV, is highest (0.80) at −1.45 eV. Within 1.5 eV of the Fermi level it is lowest (0.19) at −0.45 eV.", "The remaining notes are on the crystal's structure and ground state.", "Another structure of this formula, one from Alexandria in space group P4/mmm too but with its atoms arranged differently, lies 6 meV per atom below the crystal."]}, "run_times": {"this_property": ["Our DFT code, r²SCAN single point with density of states (4 atoms, 972 k-points, 5,376-point k-mesh for the density of states): 24 s on 4 vCPUs (AMD EPYC)."]}}